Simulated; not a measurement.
{"material": "TiCo₂ on AlN(10-10)", "family": "contacts to nitride semiconductors", "design": {"semiconductor": "AlN", "face": "(10-10)", "contact": "TiCo2"}, "name": "TiCo₂ on AlN(10-10)", "semiconductor": "AlN", "semiconductor_face": "(10-10)", "contact": "TiCo2", "contact_structure": "relaxed from COD 1525441", "contact_space_group": "Fd-3m", "spin": "collinear, started from parallel moments", "terminating_element": null, "segregated_element": null, "method": "Periodic cells of alternating semiconductor and contact, each with two interfaces and its own orientation of the contact, which takes the strain. The learned potential PET-MAD chose each cell's endings and arrangement. Our DFT code then relaxed all but the semiconductor's middle in r²SCAN (PAW, 480 eV). A barrier joins r²SCAN's Fermi level to the bulk's HSE06 band edges through the electrostatic potential in that middle, with spin–orbit coupling in the valence edge. It and the interface energy are means of the cell's two interfaces. The interface energy is against the bulk semiconductor and the strained contact, whose strain energy is r²SCAN's, at the chemical potentials given, which are in the middle of any range that is left free, and against the pure element for any added atoms. What any stress in that crystal adds to their difference is taken out. The comparison with measurements doesn't test that strain energy. The interface energy with no reservoir has each cell at the potentials that favour it least, of those that the two crystals allow. A relaxation has settled once its forces are under 0.12 eV/Å and the next step promises under 0.03 eV, or once they are under 0.35 eV/Å and two steps have gained under 0.03 eV.", "check_against_measurements": {"summary": "This method failed its comparison with measurements on such contacts. Against published electron barriers of 13 contacts on GaN and AlN, it was 1.16 eV off (root mean square), though studies of n-type and p-type layers differ by more than that among themselves. Within one study, the difference between two contacts was 1.00 eV off, which is worse than the 0.42 eV of predicting none. AlGaN₂, BN, most compounds and interface energies are unchecked. That comparison came before the search was made to favour stoichiometric faces, and a rerun of most of its cases was still worse than predicting none. The calculated gaps of GaN and AlN are 3.15 and 5.61 eV, against a measured 3.43 (Liu et al., MRS Proceedings) and 6.02 (Physical Review B 82, 075208, 2010). So these values are this method's, and aren't known to be a real contact's.", "properties": {}}, "notes": ["with one cell, the barrier is that of the arrangement found, and another search could give a different one", "every interface is clean and at 0 K; the search lets the outer 3 to 4 Å of each crystal mix, which for a reactive metal can take up most or all of the contact, as that may be only 11 Å thick", "the search is short and can miss the lowest arrangement, and the barriers have no image lowering or band bending", "the k-mesh is shifted to leave out the zone's centre, so states at a band's very edge aren't sampled; a negative barrier means that the Fermi level lies in the band, and its size is rough", "VASP supplied the band edges' small steps from the k-mesh to the true extrema, and the spin–orbit shift", "in choosing the cells, any more or less N than a stoichiometric face has was priced at whichever end of the semiconductor's range of chemical potentials favours it least"], "electron_barrier_eV": 2.86, "hole_barrier_eV": 2.75, "hse06_band_gap_eV": 5.61, "interface_energy_J_per_m2": 1.99, "interface_energy_with_no_reservoir_J_per_m2": 2.06, "values_are": "means over the cells", "cells_without_a_result": 0, "barrier_standard_error_eV": 0.27, "barrier_standard_error_is": "from the 0.27 eV by which such a contact's cells usually scatter", "chemical_potentials_against_the_elements_eV": {"Al": -1.63, "N": -1.63, "Ti": -0.37, "Co": -0.19}, "cells": [{"contact_face": "(100)", "contact_strains_percent": [5.2, -1.5], "area_angstrom2": 46.3, "formula": "Al54Co30N54Ti16", "electron_barrier_eV": 2.86, "hole_barrier_eV": 2.75, "interface_energy_J_per_m2": 1.99, "k_mesh": [6, 4, 1], "largest_force_eV_per_angstrom": 0.118, "relaxation_settled": true, "thickest_mixed_layer_angstrom": 0.0, "contact_atoms": 46, "contact_atoms_over_3.6_angstrom_from_the_semiconductors": 32, "structure_from_the_learned_potential": {"lattice_angstrom": [[0.0, 4.974, 0.0], [-9.318, 0.0, 0.0], [1.549, 0.013, 37.138]], "species": ["Ti", "Ti", "Co", "Co", "Co", "Co", "Ti", "Ti", "Co", "Co", "Co", "Co", "Ti", "Ti", "Co", "Al", "Al", "Al", "N", "N", "N", "Al", "N", "N", "N", "Al", "Al", "N", "Al", "Al", "Al", "N", "N", "N", "N", "N", "Al", "Al", "Al", "Al", "N", "Al", "N", "Al", "N", "Al", "N", "Al", "N", "Al", "N", "Al", "N", "Al", "N", "Al", "N", "Al", "N", "Al", "N", "Al", "N", "Al", "N", "Al", "N", "Al", "N", "Al", "N", "Al", "N", "Al", "N", "Al", "N", "Al", "N", "Al", "N", "Al", "N", "Al", "N", "Al", "N", "Al", "N", "Al", "N", "Al", "N", "Al", "N", "Al", "N", "Al", "N", "Al", "Al", "Al", "N", "N", "N", "N", "N", "Al", "Al", "Al", "N", "Al", "Al", "N", "N", "N", "Al", "N", "N", "N", "Al", "Al", "Al", "Co", "Ti", "Ti", "Co", "Co", "Co", "Co", "Ti", "Ti", "Co", "Co", "Co", "Co", "Ti", "Ti", "Co", "Co", "Co", "Co", "Ti", "Ti", "Co", "Co", "Co", "Co", "Ti", "Ti", "Co", "Co", "Co", "Co"], "cartesian_positions_angstrom": [[-1.551, 0.342, -16.284], [-6.206, 0.46, -16.104], [-8.55, 1.526, -15.39], [-3.866, 1.522, -15.39], [-3.812, 4.07, -15.287], [-8.608, 4.073, -15.287], [-1.552, 2.821, -14.85], [-6.213, 2.968, -14.705], [-2.614, 0.411, -13.796], [-0.476, 0.417, -13.791], [-7.345, 0.376, -13.724], [-5.061, 0.38, -13.716], [-3.773, 2.771, -13.066], [-8.651, 2.774, -13.064], [-6.212, 2.195, -12.676], [-3.11, 5.027, -11.304], [-9.32, 0.053, -11.303], [-6.214, 4.992, -11.238], [-3.152, 3.098, -11.225], [-9.272, 3.099, -11.223], [-6.213, 3.133, -11.057], [-1.554, 2.503, -10.385], [-1.556, 0.608, -10.36], [-7.787, 0.604, -10.318], [-4.641, 0.605, -10.318], [-4.662, 2.491, -10.245], [-7.763, 2.49, -10.244], [-1.554, 3.081, -8.574], [-1.554, 4.985, -8.546], [-7.773, 4.981, -8.508], [-4.653, 4.981, -8.508], [-7.773, 3.087, -8.485], [-4.652, 3.087, -8.486], [-0.012, 0.6, -7.633], [-3.096, 0.6, -7.633], [-6.213, 0.599, -7.628], [-3.09, 2.498, -7.62], [-0.018, 2.498, -7.619], [-6.213, 2.497, -7.598], [-6.212, 0.014, -5.821], [-6.212, 3.09, -5.821], [-3.103, 0.014, -5.827], [-3.101, 3.088, -5.834], [-0.003, 0.014, -5.827], [-0.005, 3.088, -5.833], [-7.765, 2.501, -4.931], [-7.765, 0.602, -4.931], [-4.659, 2.501, -4.931], [-4.659, 0.602, -4.931], [-1.553, 2.501, -4.931], [-1.553, 0.602, -4.931], [-4.659, 0.014, -3.138], [-4.659, 3.089, -3.138], [-1.553, 0.014, -3.138], [-1.553, 3.089, -3.138], [-7.765, 0.014, -3.138], [-7.765, 3.089, -3.138], [-6.212, 2.501, -2.242], [-6.212, 0.602, -2.242], [-3.106, 2.501, -2.242], [-3.106, 0.602, -2.242], [0.0, 2.501, -2.242], [0.0, 0.602, -2.242], [-3.106, 0.014, -0.448], [-3.106, 3.089, -0.448], [0.0, 0.014, -0.448], [0.0, 3.089, -0.448], [-6.212, 0.014, -0.448], [-6.212, 3.089, -0.448], [-4.659, 2.501, 0.448], [-4.659, 0.602, 0.448], [-1.553, 2.501, 0.448], [-1.553, 0.602, 0.448], [-7.765, 2.501, 0.448], [-7.765, 0.602, 0.448], [-1.553, 0.014, 2.242], [-1.553, 3.089, 2.242], [-7.765, 0.014, 2.242], [-7.765, 3.089, 2.242], [-4.659, 0.014, 2.242], [-4.659, 3.089, 2.242], [-3.106, 2.501, 3.138], [-3.106, 0.602, 3.138], [0.0, 2.501, 3.138], [0.0, 0.602, 3.138], [-6.212, 2.501, 3.138], [-6.212, 0.602, 3.138], [0.0, 0.014, 4.931], [0.0, 3.089, 4.931], [-6.212, 0.014, 4.931], [-6.212, 3.089, 4.931], [-3.106, 0.014, 4.931], [-3.106, 3.089, 4.931], [-1.55, 2.502, 5.827], [-1.548, 0.602, 5.833], [-7.768, 2.502, 5.827], [-7.77, 0.602, 5.833], [-4.659, 2.502, 5.821], [-4.659, 0.605, 5.821], [-4.658, 4.986, 7.598], [-7.781, 4.987, 7.619], [-1.535, 4.987, 7.619], [-4.658, 3.088, 7.628], [-1.54, 3.089, 7.633], [-7.775, 3.089, 7.633], [-3.098, 0.604, 8.486], [-6.219, 0.603, 8.485], [-3.097, 2.498, 8.508], [-6.217, 2.498, 8.507], [-9.316, 2.502, 8.547], [0.001, 0.598, 8.574], [-3.105, 4.981, 10.245], [-6.209, 4.98, 10.243], [-3.084, 3.095, 10.317], [-6.23, 3.095, 10.317], [-9.316, 3.099, 10.363], [-9.315, 4.994, 10.386], [-4.658, 0.65, 11.056], [-7.717, 0.617, 11.224], [-1.596, 0.617, 11.226], [-4.657, 2.51, 11.24], [-1.555, 2.545, 11.305], [-7.76, 2.545, 11.304], [-4.656, 4.692, 12.676], [-7.095, 0.289, 13.065], [-2.22, 0.286, 13.068], [-5.798, 2.874, 13.72], [-3.513, 2.87, 13.717], [-1.064, 2.911, 13.795], [-8.248, 2.912, 13.79], [-4.659, 0.502, 14.708], [-9.317, 0.341, 14.853], [-7.06, 1.592, 15.285], [-2.259, 1.591, 15.286], [-7.004, 4.019, 15.393], [-2.316, 4.02, 15.393], [-4.659, 2.964, 16.105], [-9.319, 2.838, 16.29], [-1.181, 0.363, 16.99], [-5.844, 0.417, 16.97], [-3.481, 0.42, 16.969], [-8.143, 0.364, 16.989], [-2.379, 2.863, 17.783], [-6.942, 2.864, 17.783], [-9.319, 4.096, 18.571], [-4.659, 4.152, 18.58], [-9.318, 1.61, 18.57], [-4.661, 1.665, 18.557], [-2.378, 0.378, 19.355], [-6.941, 0.379, 19.356], [-8.145, 2.851, 20.152], [-3.482, 2.903, 20.168], [-1.183, 2.852, 20.149], [-5.846, 2.91, 20.164]]}, "structure_relaxed_in_r2scan": {"lattice_angstrom": [[0.0, 4.974, 0.0], [-9.318, 0.0, 0.0], [1.551, -0.01, 37.568]], "species": ["Ti", "Ti", "Co", "Co", "Co", "Co", "Ti", "Ti", "Co", "Co", "Co", "Co", "Ti", "Ti", "Co", "Al", "Al", "Al", "N", "N", "N", "Al", "N", "N", "N", "Al", "Al", "N", "Al", "Al", "Al", "N", "N", "N", "N", "N", "Al", "Al", "Al", "Al", "N", "Al", "N", "Al", "N", "Al", "N", "Al", "N", "Al", "N", "Al", "N", "Al", "N", "Al", "N", "Al", "N", "Al", "N", "Al", "N", "Al", "N", "Al", "N", "Al", "N", "Al", "N", "Al", "N", "Al", "N", "Al", "N", "Al", "N", "Al", "N", "Al", "N", "Al", "N", "Al", "N", "Al", "N", "Al", "N", "Al", "N", "Al", "N", "Al", "N", "Al", "N", "Al", "Al", "Al", "N", "N", "N", "N", "N", "Al", "Al", "Al", "N", "Al", "Al", "N", "N", "N", "Al", "N", "N", "N", "Al", "Al", "Al", "Co", "Ti", "Ti", "Co", "Co", "Co", "Co", "Ti", "Ti", "Co", "Co", "Co", "Co", "Ti", "Ti", "Co", "Co", "Co", "Co", "Ti", "Ti", "Co", "Co", "Co", "Co", "Ti", "Ti", "Co", "Co", "Co", "Co"], "cartesian_positions_angstrom": [[-1.551, 0.495, -16.35], [-6.21, 0.619, -16.24], [-8.522, 1.691, -15.552], [-3.891, 1.69, -15.551], [-3.872, 4.202, -15.449], [-8.547, 4.204, -15.447], [-1.552, 2.987, -14.853], [-6.212, 3.17, -14.755], [-2.678, 0.516, -13.846], [-0.422, 0.518, -13.845], [-7.368, 0.478, -13.788], [-5.049, 0.478, -13.789], [-3.682, 2.775, -13.074], [-8.741, 2.774, -13.074], [-6.208, 2.276, -12.699], [-3.108, 5.054, -11.316], [-9.315, 0.081, -11.317], [-6.212, 5.012, -11.241], [-3.145, 3.118, -11.224], [-9.278, 3.119, -11.224], [-6.212, 3.153, -11.048], [-1.553, 2.515, -10.388], [-1.553, 0.619, -10.358], [-7.778, 0.615, -10.312], [-4.646, 0.615, -10.313], [-4.657, 2.501, -10.258], [-7.767, 2.502, -10.258], [-1.553, 3.088, -8.567], [-1.553, 4.99, -8.554], [-7.77, 4.985, -8.518], [-4.653, 4.985, -8.518], [-7.774, 3.091, -8.486], [-4.65, 3.091, -8.486], [-0.009, 0.6, -7.631], [-3.096, 0.6, -7.631], [-6.212, 0.601, -7.625], [-3.089, 2.499, -7.624], [-0.017, 2.499, -7.624], [-6.212, 2.5, -7.606], [-6.212, 0.014, -5.826], [-6.212, 3.09, -5.821], [-3.102, 0.014, -5.832], [-3.101, 3.088, -5.833], [-0.004, 0.014, -5.832], [-0.005, 3.088, -5.833], [-7.765, 2.501, -4.931], [-7.765, 0.602, -4.931], [-4.659, 2.501, -4.931], [-4.659, 0.602, -4.931], [-1.553, 2.501, -4.931], [-1.553, 0.602, -4.931], [-4.659, 0.014, -3.138], [-4.659, 3.089, -3.138], [-1.553, 0.014, -3.138], [-1.553, 3.089, -3.138], [-7.765, 0.014, -3.138], [-7.765, 3.089, -3.138], [-6.212, 2.501, -2.242], [-6.212, 0.602, -2.242], [-3.106, 2.501, -2.242], [-3.106, 0.602, -2.242], [0.0, 2.501, -2.242], [0.0, 0.602, -2.242], [-3.106, 0.014, -0.448], [-3.106, 3.089, -0.448], [0.0, 0.014, -0.448], [0.0, 3.089, -0.448], [-6.212, 0.014, -0.448], [-6.212, 3.089, -0.448], [-4.659, 2.501, 0.448], [-4.659, 0.602, 0.448], [-1.553, 2.501, 0.448], [-1.553, 0.602, 0.448], [-7.765, 2.501, 0.448], [-7.765, 0.602, 0.448], [-1.553, 0.014, 2.242], [-1.553, 3.089, 2.242], [-7.765, 0.014, 2.242], [-7.765, 3.089, 2.242], [-4.659, 0.014, 2.242], [-4.659, 3.089, 2.242], [-3.106, 2.501, 3.138], [-3.106, 0.602, 3.138], [0.0, 2.501, 3.138], [0.0, 0.602, 3.138], [-6.212, 2.501, 3.138], [-6.212, 0.602, 3.138], [0.0, 0.014, 4.931], [0.0, 3.089, 4.931], [-6.212, 0.014, 4.931], [-6.212, 3.089, 4.931], [-3.106, 0.014, 4.931], [-3.106, 3.089, 4.931], [-1.549, 2.5, 5.832], [-1.548, 0.6, 5.833], [-7.768, 2.5, 5.831], [-7.77, 0.6, 5.833], [-4.659, 2.5, 5.826], [-4.659, 0.602, 5.822], [-4.659, 4.984, 7.606], [-7.782, 4.985, 7.625], [-1.536, 4.985, 7.624], [-4.659, 3.085, 7.626], [-1.544, 3.086, 7.632], [-7.774, 3.086, 7.632], [-3.098, 0.602, 8.488], [-6.22, 0.602, 8.488], [-3.1, 2.496, 8.519], [-6.218, 2.496, 8.519], [-9.318, 2.502, 8.555], [-0.0, 0.599, 8.568], [-3.104, 4.986, 10.26], [-6.214, 4.987, 10.261], [-3.093, 3.1, 10.314], [-6.225, 3.1, 10.314], [-9.318, 3.104, 10.36], [-9.318, 5.001, 10.39], [-4.659, 0.666, 11.05], [-7.726, 0.63, 11.226], [-1.593, 0.63, 11.226], [-4.659, 2.525, 11.242], [-1.556, 2.565, 11.318], [-7.762, 2.565, 11.318], [-4.656, 4.765, 12.704], [-7.19, 0.286, 13.078], [-2.132, 0.283, 13.077], [-5.818, 2.964, 13.787], [-3.5, 2.961, 13.79], [-1.127, 3.001, 13.85], [-8.19, 2.998, 13.849], [-4.66, 0.691, 14.756], [-9.32, 0.499, 14.859], [-6.994, 1.712, 15.45], [-2.318, 1.711, 15.45], [-6.972, 4.174, 15.55], [-2.344, 4.174, 15.553], [-4.658, 3.112, 16.243], [-9.32, 2.981, 16.356], [-1.183, 0.503, 17.165], [-5.838, 0.517, 17.158], [-3.496, 0.522, 17.147], [-8.152, 0.505, 17.148], [-2.37, 2.947, 17.996], [-6.954, 2.95, 17.995], [-9.315, 4.244, 18.779], [-4.656, 4.28, 18.812], [-9.316, 1.757, 18.792], [-4.661, 1.794, 18.761], [-2.368, 0.46, 19.571], [-6.953, 0.464, 19.571], [-8.156, 2.987, 20.425], [-3.498, 2.999, 20.428], [-1.187, 2.99, 20.403], [-5.842, 3.006, 20.411]]}}], "notes_on_the_results": {"notes": ["the search could add or remove atoms at the chemical potentials given, as if from a reservoir, and the interface energy includes what that gained; had the two crystals been their only source, with pure elements left over, the same cells would give 2.06 J/m², or less if those elements reacted in turn", "the learned potential has no spin; in r²SCAN the moments were started parallel, and some may have turned over; no other start was tried, though another order may lie lower, and the real crystal may be antiferromagnetic or nonmagnetic"]}, "run_times": ["structure search with the learned potential PET-MAD (154 atoms): 769 s on 16 vCPUs (AMD EPYC).", "r²SCAN relaxation in our DFT code (154 atoms): 1,244 s on 16 vCPUs (Intel Xeon).", "r²SCAN single point in our DFT code (154 atoms): 6,426 s on 16 vCPUs (Intel Xeon).", "r²SCAN relaxation of the bulk contact, strained and unstrained, in our DFT code (6 atoms): 943 s on 4 vCPUs (Intel Xeon)."]}